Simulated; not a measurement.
{"formula": "LaScCu2", "space_group": "P4/mmm", "property": "orbital make-up of the electronic states", "method": {"name": "r²SCAN, with Löwdin's projections of the states", "program": "our DFT code", "known_error": "In our tests on 61 crystals, our DFT code and VASP agreed within 0.05 eV on a centre and 1 point on a share nine times in ten, but another choice of orbitals often changes a share by 10 to 60% of itself, and typically moves a centre by 0.1 eV, or by 0.3 for an early metal's d and 0.7 for a metal's p."}, "notes": ["Our DFT code projects the states on free atoms' orbitals, made orthogonal by Löwdin's method, and our own script averages over energy, so counts and shares are approximate.", "A shell's centre is the mean energy of the middle 80% of its filled states, over all its element's atoms, and its marks are the means around their 10% and 90% points. Its count includes its share of the bonds, so a formally empty shell has one too.", "Energies are from the Fermi level, and states are counted down to −12 eV, or −17 for La 5d and Sc 3d. A shell may have gaps between its marks, so its centre is a mean and needn't be a level. Weight in a distant band can pull a mark far out, and the centre too.", "Densities of states are of both spins, and are converged to about 5%, except beside narrow peaks and in dips. Those at the Fermi level are averaged over about 0.1 eV, so beside a steep edge they take in its tail.", "The rest of the states lies in shells that aren't named, such as most elements' outer s, or in no orbital, as between the atoms. Most metals' empty p shells aren't projected on, so their neighbours' counts and shares take in part of that weight.", "The d shells of La and Sc are wide enough to take in part of the neighbours' states, so their weight in the filled states and at the Fermi level can be too high.", "The f shell of La is empty in the free atom, so its count is mixed in from other states, and its weight in the filled states and at the Fermi level depends much on the projection."], "values": {"filled_shells": {"La 5d": {"electrons_per_atom": 2.5, "centre_eV": -1.7, "lower_mark_eV": -4.1, "upper_mark_eV": -0.2}, "La 4f": {"electrons_per_atom": 0.2, "centre_eV": -1.25, "lower_mark_eV": -3.4, "upper_mark_eV": -0.1}, "Sc 3d": {"electrons_per_atom": 1.9, "centre_eV": -1.9, "lower_mark_eV": -4.0, "upper_mark_eV": -0.2}, "Cu 3d": {"electrons_per_atom": 9.7, "centre_eV": -3.21, "lower_mark_eV": -3.7, "upper_mark_eV": -2.7}}, "states_at_the_fermi_level_per_eV_per_atom": 0.75, "mean_states_per_eV_per_atom_in_ranges_from_the_fermi_level": {"−1.5 to 0 eV": 0.62, "−0.3 to 0 eV": 0.81, "0 to 0.3 eV": 0.79, "0 to 1.5 eV": 0.84}, "shares_at_the_fermi_level_percent": {"La 5d": 39, "Sc 3d": 26, "Cu 3d": 6, "La 4f": 5, "the rest": 25}, "states_at_the_fermi_level_per_eV_per_atom_of_its_element": {"La 5d": 1.16, "La 4f": 0.14, "Sc 3d": 0.77, "Cu 3d": 0.092}}, "structure": {"cell": {"a": 3.37, "c": 7.096}, "sites": [["La", "1a", 0, 0, 0], ["Sc", "1b", 0, 0, 0.5], ["Cu", "2h", 0.5, 0.5, 0.3044]], "relaxed_in": "r²SCAN", "starting_structure": "a calculated one from the Alexandria database"}, "ground_state": {"method": "r²SCAN", "program": "our DFT code", "energy_above_hull_meV_per_atom": 42, "magnetic_order": "none"}, "notes_on_the_results": {"notes": ["Within 1.5 eV of the Fermi level the density of states, per eV and atom and averaged over about 0.1 eV, is highest (1.69) at the upper end of that range. Within 1.5 eV of the Fermi level it is lowest (0.24) at +1.15 eV."]}, "run_times": {"this_property": ["Our DFT code, r²SCAN single point with density of states (4 atoms, 605 k-points, 3,610-point k-mesh for the density of states): 24 s on 4 vCPUs (AMD EPYC)."]}}